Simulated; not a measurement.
{"formula": "NdBr2Cl", "space_group": "Cmcm", "property": "refractive index and optical absorption", "method": {"name": "r²SCAN+rVV10 by independent particles, moved to HSE06's gap, without excitons, local fields, phonons or spin–orbit coupling", "program": "our DFT code", "known_error": "We have no test with 4f electrons held in the core, and in our tests on 54 other crystals with direct gaps over 1.2 eV, it missed the refractive index measured below the gap by 3% on average."}, "notes": ["Local fields would lower the index and the absorption most for light polarised perpendicular to its layers. In our tests on four layered semiconductors, that index less the one within the layers was 0.2 to 0.6 too high, so a large birefringence may be half the real one, and a small one many times too small or of the wrong sign. The 4f electrons of Nd are held in the core, so every transition from or to them is missing, and the real crystal can absorb light below these onsets.", "The onsets rest on HSE06's gap, which is too narrow in such halides, and leave out excitons, which lower a real edge and so take back part of that error. In our tests on five, that gap lay from 1.5 eV under the measured edge of absorption to 0.3 above it.", "Coordinates of k are in the reciprocal axes of the conventional cell.", "The remaining notes are on the crystal's structure and ground state.", "Nd is calculated as trivalent, with its 4f electrons held in the core, so their moment and levels are left out. Its PAW file is pslibrary's, regenerated with an added f projector that was set by agreement with VASP.", "The gap in r²SCAN+rVV10 is usually too narrow, but the 4f levels that are left out, above all Pr's and Tb's, can really lie inside a wide gap, and make the real one narrower still."], "values": {"refractive_index_at_long_wavelengths": 2.0, "electronic_permittivity": 4.02, "refractive_index_at_589_nm": 2.06, "refractive_index_at_589_nm_by_polarisation": {"along a": 2.09, "along b": 1.98, "along c": 2.09}, "birefringence_at_long_wavelengths": 0.1, "birefringence_at_589_nm": 0.111, "abbe_number": 28, "onset_of_direct_absorption_at_1_per_μm_eV": 4.66, "onset_above_band_gap_eV": 0.53, "onset_of_direct_absorption_at_10_per_μm_eV": 5.08, "direct_absorption_at_589_nm_per_μm": 0, "efficiency_of_an_ideal_solar_cell_0.5_μm_thick_by_direct_absorption_percent": 0.0}, "structure": {"cell": {"a": 4.051, "b": 12.459, "c": 9.098}, "sites": [["Nd", "4c", 0, 0.2412, 0.25], ["Br", "8f", 0, 0.1406, 0.5639], ["Cl", "4c", 0, 0.5908, 0.25]], "relaxed_in": "r²SCAN+rVV10", "starting_structure": "a calculated one from the Open Quantum Materials Database"}, "ground_state": {"method": "r²SCAN+rVV10", "program": "our DFT code", "energy_above_hull_meV_per_atom": 14, "magnetic_order_without_4f_moments": "none"}, "notes_on_the_results": {"notes": ["Every transition is moved up by 0.72 eV, which makes the least direct gap 4.30 eV, as in HSE06. The band gap in HSE06 is 4.13 eV, and without phonons nothing is absorbed between the two.", "The transition across r²SCAN+rVV10's least direct gap, at the zone-boundary point k = (0, 1, 0), is forbidden or nearly so: its Kane energy 2|p|²/m is under 0.01 eV. The first transition at that point whose mean Kane energy is 1 eV or more lies 0.89 eV higher.", "Direct absorption that is under 1 per μm, but can still matter in a thick piece, begins at the least direct gap of 4.30 eV.", "Some polarisation reaches 1 per μm at 4.59 eV, and at 4.90 eV all of them do, a spread of 0.31 eV. By axis, it is first reached at 4.90 eV along a, 4.87 eV along b and 4.59 eV along c.", "Up to 11 eV, the mean ε₂, smoothed by 0.1 eV, has a peak of 8.1 at 7.0 eV.", "The remaining notes are on the crystal's structure and ground state.", "Another structure of this formula, one from the Materials Project in space group Pm, lies 9 meV per atom below the crystal."]}, "run_times": {"this_property": ["Our DFT code, HSE06 single point with band energies (8 atoms, 24 k-points, bands at 2 k-points): 74 s on 16 vCPUs (Intel Xeon).", "Our DFT code, r²SCAN+rVV10 single point with independent-particle optics (8 atoms, 80 k-points, 40-point k-mesh for the optics, 84 bands, k·p interpolation between the k-points): 63 s on 4 vCPUs (Intel Xeon).", "Our DFT code, r²SCAN+rVV10 single point with independent-particle optics (8 atoms, 80 k-points, 1 k-point for the optics, 31 empty bands): 29 s on 4 vCPUs (Intel Xeon).", "Together these used 26 vCPU-minutes."]}}